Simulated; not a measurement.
{"material": "amorphous SiO₂/largely crystalline HfO₂ with an oxide layer of 75% Ta and 25% V", "family": "dipole layers between amorphous silica and largely crystalline hafnia", "design": {"dopant": "Ta", "codopant": "V", "share": 25}, "added_cations_1e14_per_cm2": {"Ta": 5.44, "V": 1.81}, "method": "Learned potentials made this structure. NEP89 quenched the two films, and PET-MAD relaxed them, and then, with every mass set to 25 u, melted the middle of the stack at 5000 K, held it at 3200 K for 4.5 ps, cooled it to 1400 K in 9 ps and then to 100 K, and relaxed it. r²SCAN at 500 eV (PAW, Γ point, dipole correction) then relaxed it for up to 12 steps, towards 0.12 eV/Å. Atoms tagged 0 stayed where the potentials put them, and those tagged 2 moved as one body. The undoped stacks' and crystalline oxides' values were calculated beforehand in the DFT code, with the same PAW files. A threshold shift is the vacuum step of a blank, which is the same stack with a layer of HfO₂, less this stack's.", "check_against_measurements": "This method missed its check: for six elements, differences between mean shifts were 0.32 V off, where 0.25 was allowed and predicting no change gives 0.44. That supports a large change's direction, and not its size. The other quantities are unchecked. No measured shift was compared for V.", "limits": "There is no silicon channel, gate metal or fixed charge, and the layer was put at the interface by hand. The potentials have no explicit long-range electrostatics. PET-MAD's energies favour large dipoles more than r²SCAN's do, so it probably exaggerates differences between layers. The slab's free faces can set its gap. The melt's height is fixed by an assumed volume for each oxide, which the added thickness mostly repeats.", "note": "This is one small glass. Its step scatters from glass to glass by 0.6 to 1.2 V, depending on the layer, so only the mean of many is a prediction. A state's shares are as the DFT code divides it among the atoms, and another division would give other shares.", "zero_of_the_shifts": "The blank only adds HfO₂ to HfO₂, which should shift nothing, yet its vacuum step lies 0.26 ± 0.05 V from that of the stack with no layer, for an unknown cause. So the zero of these shifts is unsure by about that much, and those from the blank were mostly more negative than the measured ones. This layer's mean shift is negative from the blank and positive from the stack with no layer, so the calculation doesn't show which way it moves a threshold.", "threshold_shift_of_all_cells_V": {"mean": -0.199, "standard_error": 0.051, "cells": 126, "mean_from_the_stack_with_no_layer": 0.058}, "r2SCAN": {"vacuum_step_hafnia_less_silica_eV": -0.206, "slab_gap_eV": 1.795, "highest_filled_state_shares": {"Si": 0.0, "O": 0.95, "Hf": 0.05, "Ta": 0.0, "V": 0.0}, "lowest_empty_state_shares": {"Si": 0.0, "O": 0.26, "Hf": 0.02, "Ta": 0.02, "V": 0.7}, "threshold_shift_V": -1.338, "largest_force_left_eV_per_angstrom": 0.094, "dopants": {"Ta": {"effective_coordination_number": 4.68, "oxygen_bond_angstrom": 1.921, "share_of_its_oxygens_on_Si": 0.0, "share_of_its_oxygens_on_Hf": 0.78}, "V": {"effective_coordination_number": 4.1, "oxygen_bond_angstrom": 1.748, "share_of_its_oxygens_on_Si": 0.0, "share_of_its_oxygens_on_Hf": 0.44}}, "Si_O_Si_bridges": 48, "oxygens_on_one_Si": 0, "O_O_bonds": 0}, "structure_from_the_learned_potentials": {"cell_angstrom": [10.5, 10.5, 30.0], "elements": "Si O Si Si Si O O O O Si O O Si O O O O O Si O O Si O O Si Si O Si O Si O O O O Si O O Si O Si O O O Si Si O Si Si Si O Si O O O Si O O O O O O O O Si O O O O O Si O O Hf O Hf O O O O O O Hf O O O Hf Hf O Hf O O Hf Hf Hf O O Hf O Hf O O Hf Hf Hf O Hf O O O Hf O O Hf Hf Hf O O O O O O Hf O O Hf O O O O O O O O O O Hf O O Hf Hf O O O O O Ta Ta Ta V O O O O O O O Ta O O O Ta V O O O Ta O O O O O O", "tags": "0000100111000100000111001101100111011011100001101100001110011011110010002212121222122121222221112111211221222211221221211221112222211111121111111111111111111111111111111111", "positions_angstrom": [[8.664, 9.329, 6.329], [10.185, 8.838, 6.268], [7.684, 6.596, 6.182], [7.259, 2.282, 8.608], [7.845, 8.868, 11.702], [2.057, 10.131, 6.25], [5.978, 1.662, 7.814], [2.675, 5.532, 11.374], [4.458, 7.372, 12.029], [2.797, 2.38, 9.166], [9.453, 3.037, 5.335], [3.985, 9.291, 7.725], [4.941, 5.082, 6.355], [10.123, 10.42, 9.488], [10.035, 4.465, 7.584], [1.264, 8.725, 8.314], [8.048, 9.364, 7.849], [1.68, 3.224, 8.381], [7.469, 8.053, 8.648], [3.614, 9.742, 12.678], [3.578, 7.3, 9.574], [2.032, 9.907, 12.298], [6.226, 5.941, 5.839], [8.746, 0.332, 5.718], [5.268, 4.35, 9.264], [3.946, 6.371, 10.868], [8.416, 2.32, 7.492], [9.161, 0.774, 10.489], [4.167, 3.182, 9.399], [5.539, 1.998, 6.268], [4.389, 0.881, 5.998], [0.324, 6.149, 12.399], [0.04, 8.017, 10.574], [7.852, 1.404, 9.809], [3.386, 0.126, 7.039], [2.225, 2.034, 10.625], [0.509, 4.907, 10.048], [2.026, 5.938, 6.202], [8.597, 10.287, 11.63], [4.825, 8.954, 11.9], [6.758, 3.712, 9.189], [6.88, 1.986, 5.345], [7.811, 8.13, 5.581], [4.512, 8.522, 9.026], [0.859, 4.606, 8.498], [10.084, 1.908, 11.173], [1.082, 2.114, 11.749], [1.22, 8.806, 6.692], [1.145, 5.052, 11.537], [5.148, 5.342, 10.53], [9.922, 4.499, 5.955], [8.8, 5.603, 5.56], [1.813, 5.718, 7.803], [5.887, 7.891, 8.508], [10.466, 7.711, 12.179], [1.094, 3.631, 12.346], [6.384, 9.059, 12.4], [4.932, 5.23, 7.959], [3.539, 5.602, 5.737], [1.91, 9.788, 10.672], [1.44, 0.873, 12.771], [0.9, 5.006, 5.439], [4.815, 9.445, 10.34], [0.711, 9.233, 9.724], [7.77, 8.173, 10.233], [8.874, 7.938, 12.619], [4.967, 3.49, 6.044], [1.839, 7.519, 5.949], [1.04, 8.732, 12.882], [8.409, 1.913, 5.921], [7.998, 6.759, 7.796], [3.024, 1.074, 8.283], [6.254, 5.195, 23.139], [7.366, 3.445, 22.849], [1.353, 10.454, 20.214], [10.087, 10.443, 22.651], [5.29, 0.404, 18.075], [7.696, 1.696, 24.663], [5.38, 6.084, 18.698], [4.887, 1.693, 24.615], [10.086, 3.438, 22.647], [3.59, 10.442, 24.238], [2.575, 6.6, 19.257], [2.118, 10.442, 22.846], [7.367, 10.447, 22.849], [8.698, 1.466, 18.54], [1.002, 1.692, 23.128], [10.478, 5.426, 18.901], [1.004, 8.692, 23.131], [2.446, 8.694, 24.66], [2.445, 1.695, 24.654], [8.842, 3.443, 24.236], [1.004, 5.191, 23.129], [3.819, 6.189, 17.506], [4.713, 3.208, 19.366], [2.3, 4.888, 16.956], [6.255, 8.697, 23.137], [7.54, 0.09, 19.504], [8.707, 8.903, 18.826], [1.928, 7.442, 16.67], [4.838, 10.445, 22.655], [0.094, 3.633, 20.116], [6.672, 3.397, 20.164], [8.841, 10.445, 24.238], [7.698, 5.194, 24.665], [5.094, 2.463, 17.307], [10.14, 1.694, 24.607], [4.888, 5.194, 24.613], [2.116, 6.942, 22.847], [6.252, 1.696, 23.138], [9.247, 10.293, 17.301], [10.363, 4.694, 16.32], [3.59, 6.942, 24.239], [3.588, 3.442, 24.238], [5.564, 0.018, 20.153], [10.085, 6.942, 22.647], [4.888, 8.692, 24.61], [10.001, 0.034, 19.634], [2.445, 5.192, 24.659], [6.939, 2.627, 18.302], [0.12, 7.918, 18.664], [8.844, 6.943, 24.239], [7.698, 8.699, 24.664], [6.132, 1.716, 21.048], [3.248, 2.752, 20.65], [1.055, 5.16, 21.079], [4.837, 6.943, 22.654], [10.14, 5.191, 24.604], [4.837, 3.443, 22.655], [2.117, 3.444, 22.842], [10.14, 8.688, 24.607], [6.641, 9.085, 15.965], [1.228, 8.582, 20.952], [8.862, 9.803, 14.559], [2.07, 10.126, 18.397], [6.362, 7.03, 20.104], [6.471, 5.184, 20.987], [7.366, 6.946, 22.854], [10.017, 0.464, 15.644], [0.075, 6.619, 16.972], [8.579, 1.969, 16.461], [5.81, 8.75, 20.996], [10.482, 2.556, 18.302], [6.493, 8.599, 18.464], [1.176, 1.917, 20.973], [2.524, 9.272, 16.813], [5.975, 5.423, 15.279], [8.366, 8.068, 15.185], [6.488, 2.63, 13.95], [7.143, 6.777, 14.536], [5.684, 4.259, 13.828], [5.024, 4.392, 16.691], [8.666, 7.643, 17.063], [5.912, 2.038, 15.47], [10.008, 7.185, 15.075], [1.202, 9.994, 15.685], [0.993, 6.82, 20.037], [3.055, 2.214, 16.987], [0.442, 2.38, 15.63], [8.686, 2.948, 20.116], [1.53, 3.232, 17.182], [5.48, 9.319, 17.156], [8.32, 2.974, 13.911], [8.269, 7.379, 19.989], [7.636, 4.631, 16.04], [9.064, 3.515, 15.581], [3.515, 0.843, 20.338], [4.655, 6.658, 15.683], [4.079, 9.918, 16.008], [4.109, 8.262, 17.772], [6.058, 1.698, 12.758], [2.061, 3.458, 19.203]]}, "structure_after_r2SCAN": {"cell_angstrom": [10.5, 10.5, 30.0], "elements": "Si O Si Si Si O O O O Si O O Si O O O O O Si O O Si O O Si Si O Si O Si O O O O Si O O Si O Si O O O Si Si O Si Si Si O Si O O O Si O O O O O O O O Si O O O O O Si O O Hf O Hf O O O O O O Hf O O O Hf Hf O Hf O O Hf Hf Hf O O Hf O Hf O O Hf Hf Hf O Hf O O O Hf O O Hf Hf Hf O O O O O O Hf O O Hf O O O O O O O O O O Hf O O Hf Hf O O O O O Ta Ta Ta V O O O O O O O Ta O O O Ta V O O O Ta O O O O O O", "tags": "0000100111000100000111001101100111011011100001101100001110011011110010002212121222122121222221112111211221222211221221211221112222211111121111111111111111111111111111111111", "positions_angstrom": [[8.664, 9.329, 6.329], [10.185, 8.838, 6.268], [7.684, 6.596, 6.182], [7.259, 2.282, 8.608], [7.865, 8.87, 11.698], [2.057, 10.131, 6.25], [5.978, 1.662, 7.814], [2.677, 5.537, 11.362], [4.456, 7.391, 12.019], [2.801, 2.383, 9.166], [9.453, 3.037, 5.335], [3.985, 9.291, 7.725], [4.941, 5.082, 6.355], [10.133, 10.428, 9.482], [10.035, 4.465, 7.584], [1.264, 8.725, 8.314], [8.048, 9.364, 7.849], [1.68, 3.224, 8.381], [7.469, 8.053, 8.648], [3.632, 9.768, 12.664], [3.577, 7.304, 9.572], [2.049, 9.919, 12.292], [6.226, 5.941, 5.839], [8.746, 0.332, 5.718], [5.27, 4.353, 9.266], [3.95, 6.379, 10.869], [8.416, 2.32, 7.492], [9.17, 0.78, 10.483], [4.172, 3.183, 9.391], [5.539, 1.998, 6.268], [4.389, 0.881, 5.998], [0.333, 6.157, 12.393], [0.062, 8.018, 10.565], [7.856, 1.402, 9.802], [3.386, 0.126, 7.039], [2.236, 2.038, 10.623], [0.509, 4.907, 10.046], [2.026, 5.938, 6.202], [8.614, 10.291, 11.62], [4.839, 8.97, 11.893], [6.761, 3.715, 9.182], [6.88, 1.986, 5.345], [7.811, 8.13, 5.581], [4.512, 8.522, 9.026], [0.859, 4.606, 8.498], [10.091, 1.922, 11.156], [1.089, 2.123, 11.741], [1.22, 8.806, 6.692], [1.15, 5.055, 11.536], [5.152, 5.35, 10.527], [9.922, 4.499, 5.955], [8.8, 5.603, 5.56], [1.813, 5.718, 7.803], [5.887, 7.891, 8.508], [10.489, 7.721, 12.172], [1.106, 3.636, 12.342], [6.4, 9.066, 12.382], [4.932, 5.23, 7.959], [3.539, 5.602, 5.737], [1.924, 9.8, 10.665], [1.435, 0.879, 12.758], [0.9, 5.006, 5.439], [4.822, 9.451, 10.33], [0.722, 9.242, 9.725], [7.78, 8.172, 10.229], [8.907, 7.957, 12.606], [4.967, 3.49, 6.044], [1.839, 7.519, 5.949], [1.076, 8.729, 12.866], [8.409, 1.913, 5.921], [7.998, 6.759, 7.796], [3.024, 1.074, 8.283], [6.499, 5.282, 23.115], [7.611, 3.532, 22.824], [1.496, 10.572, 20.195], [10.332, 10.53, 22.627], [5.422, 0.578, 18.064], [7.942, 1.783, 24.638], [5.473, 6.246, 18.703], [5.133, 1.78, 24.59], [10.331, 3.525, 22.623], [3.835, 10.53, 24.214], [2.698, 6.735, 19.265], [2.363, 10.529, 22.822], [7.613, 10.534, 22.825], [8.853, 1.582, 18.526], [1.248, 1.779, 23.104], [10.61, 5.526, 18.963], [1.249, 8.78, 23.106], [2.691, 8.781, 24.636], [2.69, 1.782, 24.63], [9.087, 3.53, 24.212], [1.249, 5.278, 23.105], [3.916, 6.369, 17.516], [4.869, 3.33, 19.36], [2.313, 5.114, 16.973], [6.5, 8.784, 23.113], [7.688, 0.197, 19.435], [8.863, 9.012, 18.83], [2.058, 7.633, 16.657], [5.083, 10.532, 22.631], [0.254, 3.736, 20.122], [6.839, 3.49, 20.153], [9.086, 10.532, 24.214], [7.944, 5.281, 24.641], [5.225, 2.62, 17.316], [10.385, 1.781, 24.583], [5.134, 5.281, 24.589], [2.361, 7.03, 22.823], [6.497, 1.783, 23.114], [9.474, 10.374, 17.275], [10.408, 4.802, 16.376], [3.836, 7.029, 24.215], [3.833, 3.53, 24.214], [5.721, 0.113, 20.14], [10.33, 7.029, 22.623], [5.133, 8.779, 24.586], [10.148, 0.145, 19.632], [2.69, 5.28, 24.635], [7.087, 2.768, 18.274], [0.266, 8.005, 18.696], [9.089, 7.03, 24.214], [7.943, 8.786, 24.64], [6.344, 1.793, 21.02], [3.4, 2.868, 20.63], [1.305, 5.216, 21.065], [5.082, 7.03, 22.63], [10.385, 5.278, 24.58], [5.082, 3.53, 22.631], [2.362, 3.532, 22.818], [10.385, 8.775, 24.582], [6.824, 9.249, 16.005], [1.419, 8.707, 20.941], [9.041, 9.884, 14.55], [2.168, 10.322, 18.347], [6.49, 7.128, 20.123], [6.668, 5.279, 20.969], [7.611, 7.033, 22.83], [10.179, 0.578, 15.618], [0.247, 6.719, 17.005], [8.694, 2.044, 16.454], [6.028, 8.866, 21.002], [10.64, 2.663, 18.291], [6.568, 8.742, 18.48], [1.363, 2.025, 20.951], [2.665, 9.448, 16.785], [6.074, 5.565, 15.319], [8.503, 8.193, 15.26], [6.565, 2.834, 13.927], [7.285, 6.904, 14.609], [5.757, 4.457, 13.826], [5.086, 4.562, 16.716], [8.802, 7.732, 17.119], [6.02, 2.225, 15.447], [10.143, 7.292, 15.128], [1.394, 10.159, 15.589], [1.133, 6.923, 20.092], [3.181, 2.422, 16.922], [0.538, 2.534, 15.608], [8.848, 3.031, 20.09], [1.635, 3.396, 17.166], [5.612, 9.489, 17.158], [8.394, 3.126, 13.903], [8.394, 7.494, 19.977], [7.707, 4.719, 16.082], [9.144, 3.616, 15.594], [3.697, 0.965, 20.317], [4.786, 6.842, 15.705], [4.248, 10.064, 15.982], [4.211, 8.449, 17.784], [6.118, 1.895, 12.74], [2.218, 3.568, 19.172]]}, "run_times": ["melt and quench of 2 cells with the learned potential PET-MAD, 64 runs (172 atoms): 2,149 to 5,078 s each on 4 vCPUs (AMD EPYC, Intel Xeon).", "r²SCAN relaxation, 128 runs (172 atoms): 144 to 738 s each on 16 vCPUs (AMD EPYC, Intel Xeon).", "HSE06 single point, 4 runs (172 atoms): 580 to 1,245 s each on 16 vCPUs (AMD EPYC, Intel Xeon)."]}